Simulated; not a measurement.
{"formula": "Li2Fe(SO4)2", "space_group": "P2_1/c", "property": "electric field gradients and quadrupole couplings", "method": {"name": "r²SCAN+U (U = 2.5 eV on Fe)", "program": "dft", "known_error": "In our tests on 74 crystals, none a known magnet or with a U, 83 quadrupole couplings lay typically 10% from the measured ones, but small ones can be far off, and in four salts with nearly degenerate d orbitals Fe's Mössbauer splittings were mostly 1.6 to 3 times too large."}, "notes": ["The gradients are for atoms at rest. Vzz is the tensor's principal value of largest size. A coupling is the size of eQVzz/h, for the isotope's tabulated quadrupole moment Q (Stone, IAEA, INDC(NDS)-0833, 2021). A site's number counts its element's sites in the structure's order.", "The gradients are those of the magnetic state, whose order, uneven filling of the orbitals or slight distortion can give a site a gradient or an asymmetry that the structure's symmetry forbids. Where it makes a site's atoms differ, the largest is given. An NQR line leaves out the hyperfine field of that order, which would split it.", "The remaining notes are on the crystal's structure and ground state.", "In our tests on oxides, the gap in r²SCAN with a U missed measured ones by 0.5 eV on average, and was about as often too wide as too narrow.", "r²SCAN+U can choose the wrong magnetic order, or give one to a crystal that really has none."], "caution": "Some of these results are doubtful; see the notes after them.", "structure": {"cell": {"a": 5.003, "b": 8.111, "c": 8.898, "beta": 121.82}, "sites": [["Li", "4e", 0.0076, 0.1327, 0.6029], ["Fe", "2a", 0, 0, 0], ["S", "4e", 0.3335, 0.6998, 0.2977], ["O", "4e", 0.1799, 0.5841, 0.1495], ["O", "4e", 0.1947, 0.6318, 0.7403], ["O", "4e", 0.2827, 0.6523, 0.4411], ["O", "4e", 0.3249, 0.205, 0.1329]], "relaxed_in": "r²SCAN+U (U = 2.5 eV on Fe)", "starting_structure": "a calculated one from the Materials Project"}, "values": {"sites": {"Li": {"Vzz_1e21_V_per_m2": -0.06, "asymmetry": 0.39, "Vzz_axis": "at 44° to its shortest bond (to O)", "isotope": "7Li", "quadrupole_coupling_size_MHz": 0.058, "highest_NQR_line_MHz": 0.03}, "Fe": {"Vzz_1e21_V_per_m2": 19.9, "asymmetry": 0.03}, "S": {"Vzz_1e21_V_per_m2": 0.96, "asymmetry": 0.98, "isotope": "33S", "quadrupole_coupling_size_MHz": 1.6, "highest_NQR_line_MHz": 0.923}, "O1": {"Vzz_1e21_V_per_m2": 13.4, "asymmetry": 0.14, "isotope": "17O", "quadrupole_coupling_size_MHz": 8.3, "highest_NQR_line_MHz": 2.48}, "O2": {"Vzz_1e21_V_per_m2": 14.2, "asymmetry": 0.16, "isotope": "17O", "quadrupole_coupling_size_MHz": 8.8, "highest_NQR_line_MHz": 2.63}, "O3": {"Vzz_1e21_V_per_m2": 14.2, "asymmetry": 0.08, "isotope": "17O", "quadrupole_coupling_size_MHz": 8.77, "highest_NQR_line_MHz": 2.63}, "O4": {"Vzz_1e21_V_per_m2": 13.8, "asymmetry": 0.27, "isotope": "17O", "quadrupole_coupling_size_MHz": 8.56, "highest_NQR_line_MHz": 2.53}}}, "ground_state": {"method": "r²SCAN+U", "program": "dft", "energy_above_hull_meV_per_atom": 2, "magnetic_order": "antiferromagnetic"}, "notes_on_the_results": {"notes": ["Where the asymmetry is near 1, Vzz's sign and axis say little.", "The remaining notes are on the crystal's structure and ground state.", "The electrons with a U may settle in several states, and this is the lowest that a search found in this cell."]}, "run_times": {"this_property": ["r²SCAN+U single point with electric field gradients (26 atoms, 144 k-points, spin-polarised): 61 s on 16 vCPUs (AMD EPYC)."]}}